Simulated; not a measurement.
{"formula": "LiNbO3", "space_group": "R3c", "property": "point defect", "of": {"defect": "Cl on O's site"}, "method": {"name": "HSE06 supercell at one k-point, with the atoms relaxed from where r²SCAN left them after a search in PBEsol, and corrected for its size, with r²SCAN's changes of energy in a larger supercell of 190 atoms", "program": "VASP 6.6.1, with our DFT code for the band gap and the permittivities, and pydefect 0.10.1 for the correction", "known_error": "Twenty donors' levels were 0.13 eV from measured ones on average, but the eight deeper than 0.1 eV were 0.3 off and the worst 1.2; those tests had no larger supercell and no relaxation in the hybrid."}, "notes": ["Charges from +1 to −1 were calculated, in a supercell of 80 atoms whose images lie 10.3 Å apart. There, at one mean-value k-point, away from Γ, VASP relaxed twelve defect structures with PBEsol, and then, with r²SCAN, the best at each charge that the defect held. A relaxation stops, often at its first step in the second functional, once it is predicted to gain under 4 meV more in the first or 8 meV in the second, and that gain is counted. One that runs out of steps may have up to 50 meV left. The size correction (after Kumagai and Oba) uses a static permittivity of 24 to 39 by axis.", "Only the nearest neighbours are listed, so longer bonds may be left out.", "In such a compound of Nb, HSE06's gap may be too wide as well as too narrow, and the levels' depths err with it.", "The remaining notes are on the crystal's structure and ground state.", "In a wide-gap oxide of Ti, V, Nb, Ta, Mo or W, the gap in r²SCAN is typically 0 to 15% below the measured edge of absorption, by our tests."], "structure": {"cell": {"a": 5.137, "c": 13.885}, "sites": [["Li", "6a", 0, 0, 0], ["Nb", "6a", 0, 0, 0.2178], ["O", "18b", 0.0448, 0.3436, 0.2808]], "relaxed_in": "r²SCAN", "starting_structure": "a measured one from the Crystallography Open Database"}, "values": {"host_band_gap_eV": 5.12, "stable_charges": [1, 0], "further_charges_may_be_stable": true, "transition_levels": [{"charges": "+1/0", "above_valence_band_eV": 4.3, "below_conduction_band_eV": 0.82}], "capture_of_a_carrier": {"charge_before": 0, "captures": "hole", "zero_phonon_line_eV": 4.3, "relaxation_energy_eV": 0.85, "mean_phonon_energy_meV": 86, "huang_rhys_factor": 9.9, "classical_barrier_to_nonradiative_capture_eV": 3.48, "emission_peak_if_radiative_eV": 3.45, "emission_width_at_300_K_eV": 0.66}}, "ground_state": {"method": "r²SCAN", "program": "our DFT code", "energy_above_hull_meV_per_atom": 0, "magnetic_order": "none"}, "notes_on_the_results": {"notes": ["VASP then relaxed the perfect cell and three of the defect's structures in HSE06, on the same lattice. The perfect cell's atoms moved by up to 0.03 Å, which gained 0.18 eV, and the defect's structures were given the same moves beforehand. The valence-band top is the perfect cell's highest level, moved by r²SCAN's step from its k-point to the true top. The gap of 5.12 eV is HSE06's by our DFT code on r²SCAN's structure, plus the 0.09 eV by which relaxing widened it at the cell's k-point.", "With r²SCAN, VASP also relaxed the states that are stable or nearly so in a larger supercell, of 190 atoms whose images lie 13.7 Å apart, and corrected them likewise. That changed their energies by −0.04 eV at +1 and −0.07 eV at 0. HSE06 wasn't run in that cell, and its energies at those charges are given the same changes.", "As the Fermi level rises through the gap, the defect's charge goes from +1 to 0. (+1/0) lies 4.30 eV above the valence-band top and 0.82 eV below the conduction-band bottom. No negative state was found to be stable in the gap (but no starting structure put a second electron into the first one's distortion).", "Counting from the valence-band top, the study from r²SCAN's energies, in HSE06's gap of 5.03 eV on r²SCAN's structure, has (+1/0) at 4.31 eV. That study's energy at a charge of 0 isn't plain r²SCAN's, whose self-interaction tends to spread a carrier. The trapped electron's energy is taken from its orbital, as calculated in the same structure without that carrier.", "At a charge of +1, it has 2 Li at 2.20 to 2.44 Å and 2 Nb at 2.42 to 2.48 Å, where O had 2 Nb at 1.86 to 2.13 Å and 2 Li at 2.07 to 2.25 Å, and lies 0.3 Å off the site. At a charge of 0, with one unpaired electron and 70% of the atoms' spin on one Nb, it has 2 Li at 2.19 to 2.43 Å and 2 Nb at 2.40 to 2.46 Å, where O had 2 Nb at 1.86 to 2.13 Å and 2 Li at 2.07 to 2.25 Å, and lies 0.3 Å off the site.", "The defect's own relaxation in HSE06 gained 0.01 eV at +1 and 0.02 eV at 0. With self-interaction taken out, the study in r²SCAN traps an electron 0.72 eV from the conduction-band bottom, at a charge of 0. Methods can differ by half an eV or more on such a carrier, even on one structure.", "At a charge of 0 the defect can capture a hole from the valence-band top, which frees 4.30 eV. The atoms then move, by 1.6 amu^½ Å in mass-weighted distance, and give 0.85 eV to phonons, so the emission peaks at 3.45 eV. Of that relaxation, 0.33 eV is the correction for the cell's size, mostly for the ions' polarisation beyond it. The motion and its forces are only those within the cell. By the forces that set off that motion, the phonons' mean energy is 86 meV, and so the Huang–Rhys factor is 9.9. That makes the band 0.64 eV wide at half its height in the cold, and 0.66 eV at 300 K. The two states' parabolas cross 3.5 eV up, which is the classical barrier to capture without light. Any error in HSE06's gap passes into these energies. Stiff modes rule the phonons' mean energy, so the Huang–Rhys factor is a lower bound. In our one test, HSE06 put the emission of C in GaN 0.6 eV too low."]}, "run_times": {"this_property": ["Our DFT code, r²SCAN single point (10 atoms, 108 k-points): 6 s on 4 vCPUs (AMD EPYC).", "Our DFT code, HSE06 single point with band energies (10 atoms, 4×4×4 k-mesh, bands at 5 k-points): 23 s on 16 vCPUs (AMD EPYC).", "Our DFT code, r²SCAN single point with band energies (10 atoms, 6×6×6 k-mesh, bands at 4 k-points): 8 s on 4 vCPUs (AMD EPYC).", "Our DFT code, r²SCAN DFPT Γ-point phonons, permittivity and Born charges with their ground state (10 atoms, 108 k-points, 108-point k-mesh for the density and further k-points of its own for the field's response): 26 s on 4 vCPUs (AMD EPYC 9R45).", "pydefect, finite-size charge corrections, 20 runs: 2 to 4 s each on 4 vCPUs, summing to 52 s.", "Its runs, timed or not, include those on the perfect crystal, and the semilocal search for the defect's structures."]}}